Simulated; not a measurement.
{"series": "Rh(C2H4)2(Cp)* + O* → Rh(cyclo[CCHCHCHCH])(C2H4)2* + OH* (Cp is cyclopentadienyl, C5H5) on Rh(211)", "what_changes": "the layer that covers the face", "about": "These values are gathered from the members' own records, and the series may have further members that aren't given here. A pair of members is compared in the methods that have both. The methods disagree on it if two put it in opposite orders, each by more than any stated margin, and it's otherwise too close to tell if one is within that margin. Signs are counted likewise. A percentage is null where the mean size is within the margin. Agreement between methods doesn't show that they're right.", "quantities": [{"quantity": "the top above the reactants, in eV", "methods_and_checks": ["Plane-wave PAW DFT. rev-vdW-DF2 made the structures and vibrations, from starts that learned potentials proposed, and r²SCAN+rVV10, optB88-vdW and RPBE are single points on those structures. optB88-vdW is close kin to rev-vdW-DF2, so their agreement shows little. RPBE has no dispersion, so it binds large fragments too weakly, to the slab and to each other. A star marks what is adsorbed. Energies are electronic, with no zero-point energy unless they say so. PET-MAD ran with D3 dispersion. A covered cell keeps its whole layer, and no barrier to getting through that is counted. Against 15 barriers of small molecules on Ru, Rh, Ir and NiAl, derived from measurements (three are those of functionals that match molecular beams, one of them RPBE), the mean absolute error was 0.41 eV (46% of the mean size) in rev-vdW-DF2, 0.50 (55%) in r²SCAN+rVV10, 0.35 (39%) in optB88-vdW and 0.16 (18%) in RPBE. On average rev-vdW-DF2 put the 7 from the gas 0.56 eV (77%) too low, the 5 splittings on the surface 0.29 eV (31%) too low and the 3 recombinations 0.28 eV (22%) too high. In rev-vdW-DF2, 29 differences between them of over 0.2 eV (0.87 on average) were 58% off, and 86% had the right sign. So rev-vdW-DF2 missed our pass mark (0.2 eV and 25%, with differences under 50% off and 85% right in sign). RPBE met it. Trends between faces are barely tested. No measured case had a halogen, a precursor or a large ligand, or was on Mo or a silicide. That check is of clean faces. Among spectators only two values were checked, water's binding among O on Ru and CO's barrier to burning among O on Rh (with 0.44 of a layer, against the measured 0.5), and the mean absolute error was 0.18 eV (20% of the mean size) in rev-vdW-DF2, 0.33 (37%) in r²SCAN+rVV10, 0.18 (21%) in optB88-vdW and 0.27 (30%) in RPBE. These are too few for a pass."], "members": [{"member": "none", "rev-vdW-DF2": 1.37, "r²SCAN+rVV10": 1.37, "optB88-vdW": 1.55, "RPBE": 1.76}, {"member": "O*, 14 in the cell, or 7.9 a nm²", "note": "Its own record lists doubts. ", "rev-vdW-DF2": 1.24, "r²SCAN+rVV10": 1.27, "optB88-vdW": 1.38, "RPBE": 1.4}], "agreement": {"margin": 0.05, "all methods but RPBE": {"on_each_member's_sign": {"agree": 2, "disagree": 0}, "on_each_pair's_order": {"agree": 1, "disagree": 0}}, "all methods": {"on_each_member's_sign": {"agree": 2, "disagree": 0}, "on_each_pair's_order": {"agree": 1, "disagree": 0}}, "r²SCAN+rVV10 against rev-vdW-DF2": {"on_each_member's_sign": {"agree": 2, "disagree": 0}, "on_each_pair's_order": {"agree": 1, "disagree": 0}, "mean_difference": 0.015, "mean_absolute_difference_as_percent_of_the_mean_size": 1.1, "mean_absolute_difference_in_changes_between_members_as_percent_of_their_mean_size": 23.1}, "optB88-vdW against rev-vdW-DF2": {"on_each_member's_sign": {"agree": 2, "disagree": 0}, "on_each_pair's_order": {"agree": 1, "disagree": 0}, "mean_difference": 0.16, "mean_absolute_difference_as_percent_of_the_mean_size": 12.3, "mean_absolute_difference_in_changes_between_members_as_percent_of_their_mean_size": 30.8}, "RPBE against rev-vdW-DF2": {"on_each_member's_sign": {"agree": 2, "disagree": 0}, "on_each_pair's_order": {"agree": 1, "disagree": 0}, "mean_difference": 0.275, "mean_absolute_difference_as_percent_of_the_mean_size": 21.1, "mean_absolute_difference_in_changes_between_members_as_percent_of_their_mean_size": 176.9}}}]}